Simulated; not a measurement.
{"formula": "CsBiCuCl5", "space_group": "C2/c", "property": "electric field gradients and quadrupole couplings", "method": {"name": "r²SCAN+rVV10", "program": "dft", "known_error": "In our tests on 74 crystals, 83 quadrupole couplings of various elements lay typically 10% from the measured ones, and within 25% four times in five, though small ones can be far off."}, "notes": ["The gradients are for atoms at rest. Vzz is the tensor's principal value of largest size. A coupling is the size of eQVzz/h, for the isotope's tabulated quadrupole moment Q (Stone, IAEA, INDC(NDS)-0833, 2021, and for Bi arXiv:2503.19488). A site's number counts its element's sites in the structure's order. The gradients are calculated with harder PAW data than usual, which can change the gradients at elements other than Bi by about a tenth.", "Spin–orbit coupling is left out, which can move the gradients at and beside Bi. In our tests it moved some heavy elements' by next to nothing, and Bi's in Bi₂Se₃ by over half.", "The remaining notes are on the crystal's structure and ground state.", "r²SCAN binds monovalent Cu in halides too weakly against divalent Cu and the metal, by 0.3 to 0.5 eV for each Cu atom in our tests against measurement. So it makes the real CuCl, CuBr and CuI unstable, and halides with less Cu too stable.", "r²SCAN+rVV10 puts Cu's and Ag's filled d levels too high, so such a compound's gap is typically 1 to 2 eV too narrow, and can close.", "With spin–orbit coupling a gap in r²SCAN+rVV10 is usually too narrow, so it needn't be nearer the real one than the gap without."], "values": {"sites": {"Cs": {"Vzz_1e21_V_per_m2": 8.45, "asymmetry": 0.06, "isotope": "133Cs", "quadrupole_coupling_size_MHz": 0.701, "highest_NQR_line_MHz": 0.15}, "Bi": {"Vzz_1e21_V_per_m2": 17.3, "asymmetry": 0.24, "Vzz_axis": "at 16° to its shortest bond (to Cl)", "isotope": "209Bi", "quadrupole_coupling_size_MHz": 177, "highest_NQR_line_MHz": 29.4}, "Cu": {"Vzz_1e21_V_per_m2": -0.6, "asymmetry": 0.04, "isotope": "63Cu", "quadrupole_coupling_size_MHz": 3.2, "highest_NQR_line_MHz": 1.6}, "Cl1": {"Vzz_1e21_V_per_m2": 12.2, "asymmetry": 0.42, "isotope": "35Cl", "quadrupole_coupling_size_MHz": 24.2, "highest_NQR_line_MHz": 12.4}, "Cl2": {"Vzz_1e21_V_per_m2": 10.7, "asymmetry": 0.54, "isotope": "35Cl", "quadrupole_coupling_size_MHz": 21.2, "highest_NQR_line_MHz": 11.1}, "Cl3": {"Vzz_1e21_V_per_m2": 12.9, "asymmetry": 0.3, "isotope": "35Cl", "quadrupole_coupling_size_MHz": 25.4, "highest_NQR_line_MHz": 12.9}}}, "structure": {"cell": {"a": 8.85, "b": 11.984, "c": 9.984, "beta": 111.33}, "sites": [["Cs", "4e", 0, 0.36, 0.25], ["Bi", "4a", 0, 0, 0], ["Cu", "4e", 0, 0.6943, 0.25], ["Cl", "4e", 0, 0.0818, 0.25], ["Cl", "8f", 0.1052, 0.2082, 0.6069], ["Cl", "8f", 0.1933, 0.4126, 0.9293]], "relaxed_in": "r²SCAN+rVV10", "starting_structure": "a calculated one from the Alexandria database"}, "ground_state": {"method": "r²SCAN+rVV10", "program": "dft", "energy_above_hull_meV_per_atom": 61, "magnetic_order": "none"}, "notes_on_the_results": {"notes": ["By Löwdin's projections, Bi's p orbital along the axis of Vzz holds 0.58 electrons, and the two across it 0.63 each on average. These counts move charge from anions to cations, so they compare only between sites with like neighbours, and to about 0.03 electron. In our tests an imbalance of under 0.2 electron followed the gradient poorly."]}, "run_times": {"this_property": ["r²SCAN+rVV10 single point with electric field gradients (16 atoms, 96 k-points, 800 eV cutoff): 62 s on 16 vCPUs (Intel Xeon).", "r²SCAN+rVV10 single point (16 atoms, 96 k-points): 28 s on 16 vCPUs (Intel Xeon).", "Together these used 24 vCPU-minutes."]}}